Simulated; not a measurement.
{"formula": "EuScSi2O7", "space_group": "C2", "property": "orbital make-up of the electronic states", "method": {"name": "r²SCAN, with Löwdin's projections of the states", "program": "our DFT code", "known_error": "In our tests on 61 crystals, our DFT code and VASP agreed within 0.05 eV on a centre and 1 point on a share nine times in ten, but another choice of orbitals often changes a share by 10 to 60% of itself, and typically moves a centre by 0.1 eV, or by 0.3 for an early metal's d and 0.7 for a metal's p."}, "notes": ["Our DFT code projects the states on free atoms' orbitals, made orthogonal by Löwdin's method, and our own script averages over energy, so counts and shares are approximate.", "A shell's centre is the mean energy of the middle 80% of its filled states, over all its element's atoms, and its marks are the means around their 10% and 90% points. Its count includes its share of the bonds, so a formally empty shell has one too.", "What a shell has below the lowest energy that is counted, as in the 2s bands of N, O and F, is left out, so its count can be short.", "Energies are from the valence-band top, and states are counted down to −12 eV. A shell may have gaps between its marks, so its centre is a mean and needn't be a level. Weight in a distant band can pull a mark far out, and the centre too.", "The shares of the highest filled and the lowest empty state are means over any states that are degenerate with them. Those within 0.3 eV can differ, since a flatter band nearby can outweigh that state.", "The rest of the states lies in shells that aren't named, such as most elements' outer s, or in no orbital, as between the atoms. Most metals' empty p shells aren't projected on, so their neighbours' counts and shares take in part of that weight.", "The d shells of Eu and Sc are wide enough to take in part of the neighbours' states, so their weight in the filled states can be too high.", "These states are calculated without spin–orbit coupling, which would split Eu 4f.", "The remaining notes are on the crystal's structure and ground state.", "r²SCAN puts Eu's filled 4f levels too high, which narrows the gap of a compound of divalent Eu or closes it, and its volume can be 5% too small. It also binds trivalent Eu too weakly, by about 0.6 eV for each Eu atom beyond its usual error, in our test against measurement.", "Beside the open 4f shell of trivalent Ce, Eu or Yb, the gap in r²SCAN usually opens at the 4f levels, and was 4 to 8 times too narrow in our tests on five oxides.", "r²SCAN can choose the wrong magnetic order, or give one to a crystal that really has none."], "caution": "The crystal's structure or ground state is in some doubt; see the notes after the results.", "values": {"filled_shells": {"Eu 5d": {"electrons_per_atom": 1.1, "centre_eV": -3.12, "lower_mark_eV": -5.2, "upper_mark_eV": -1.2}, "Eu 4f": {"electrons_per_atom": 6.2, "centre_eV": -0.88, "lower_mark_eV": -1.8, "upper_mark_eV": -0.2}, "Sc 3d": {"electrons_per_atom": 1.1, "centre_eV": -3.06, "lower_mark_eV": -5.1, "upper_mark_eV": -1.2}, "Si 3p": {"electrons_per_atom": 0.9, "centre_eV": -4.31, "lower_mark_eV": -6.2, "upper_mark_eV": -2.5}, "O 2p": {"electrons_per_atom": 5.1, "centre_eV": -2.65, "lower_mark_eV": -5.4, "upper_mark_eV": -0.8}}, "shares_within_0.3_eV_of_the_valence_band_top_percent": {"Eu 4f": 68, "O 2p": 29, "the rest": 2}, "shares_within_0.3_eV_of_the_conduction_band_bottom_percent": {"Eu 4f": 87, "O 2p": 11, "the rest": 1}, "shares_of_the_highest_filled_state_percent": {"Eu 4f": 57, "O 2p": 41, "the rest": 2}, "shares_of_the_lowest_empty_state_percent": {"Eu 4f": 93, "O 2p": 5, "the rest": 1}, "other_spins_edge_below_the_valence_band_top_eV": 0.4, "other_spins_edge_above_the_conduction_band_bottom_eV": 3.85, "top_and_bottom_have_opposite_spins": false}, "structure": {"cell": {"a": 6.797, "b": 8.773, "c": 4.661, "beta": 101.4}, "sites": [["Eu", "2a", 0, 0, 0], ["Sc", "2a", 0, 0.6098, 0], ["Si", "4c", 0.2166, 0.2927, 0.4148], ["O", "2b", 0, 0.2475, 0.5], ["O", "4c", 0.1209, 0.7967, 0.28], ["O", "4c", 0.2058, 0.4515, 0.2315], ["O", "4c", 0.2394, 0.6503, 0.788]], "relaxed_in": "r²SCAN", "starting_structure": "a calculated one from the Alexandria database"}, "ground_state": {"method": "r²SCAN", "program": "our DFT code", "energy_above_hull_meV_per_atom": 8, "magnetic_order": "ferromagnetic", "kind_of_order_is_decided_in_this_method": false}, "notes_on_the_results": {"notes": ["The remaining notes are on the crystal's structure and ground state.", "Its Eu has a moment of about 6 μB, which marks it as trivalent, or nearly so. The real trivalent ion has no moment in its ground state, since its orbital moment, which is left out here, cancels its spin. r²SCAN also puts its one empty majority-spin 4f level at or just above the Fermi level, which closes any real gap or makes it far too narrow.", "The magnetic order is undecided, since the lowest states are too close to rank with confidence."]}, "run_times": {"this_property": ["Our DFT code, r²SCAN single point with density of states (11 atoms, 252 k-points, 1,452-point k-mesh for the density of states, spin-polarised): 44 s on 16 vCPUs (AMD EPYC)."]}}